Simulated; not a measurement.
{"formula": "Sr2MgCu4Zn3", "space_group": "P-4m2", "property": "electric field gradients and quadrupole couplings", "method": {"name": "r²SCAN", "program": "dft", "known_error": "In our tests on 74 crystals, 83 quadrupole couplings of various elements lay typically 10% from the measured ones, and within 25% four times in five, though small ones can be far off."}, "notes": ["The gradients are for atoms at rest. Vzz is the tensor's principal value of largest size. A coupling is the size of eQVzz/h, for the isotope's tabulated quadrupole moment Q (Stone, IAEA, INDC(NDS)-0833, 2021). A site's number counts its element's sites in the structure's order."], "caution": "Some of these results are doubtful; see the notes after them.", "values": {"sites": {"Sr": {"Vzz_1e21_V_per_m2": 1.17, "asymmetry": 0.03, "isotope": "87Sr", "quadrupole_coupling_size_MHz": 8.64, "highest_NQR_line_MHz": 1.44}, "Mg": {"Vzz_1e21_V_per_m2": 0.31, "asymmetry": 0.0, "isotope": "25Mg", "quadrupole_coupling_size_MHz": 1.49, "highest_NQR_line_MHz": 0.448}, "Cu1": {"Vzz_1e21_V_per_m2": 3.41, "asymmetry": 0.0, "Vzz_axis": "along c", "isotope": "63Cu", "quadrupole_coupling_size_MHz": 18.1, "highest_NQR_line_MHz": 9.07}, "Cu2": {"Vzz_1e21_V_per_m2": 3.51, "asymmetry": 0.0, "Vzz_axis": "along c", "isotope": "63Cu", "quadrupole_coupling_size_MHz": 18.7, "highest_NQR_line_MHz": 9.35}, "Cu3": {"Vzz_1e21_V_per_m2": 2.27, "asymmetry": 0.77, "Vzz_axis": "at right angles to c", "isotope": "63Cu", "quadrupole_coupling_size_MHz": 12.1, "highest_NQR_line_MHz": 6.62}, "Zn1": {"Vzz_1e21_V_per_m2": 0.74, "asymmetry": 0.0, "isotope": "67Zn", "quadrupole_coupling_size_MHz": 2.2, "highest_NQR_line_MHz": 0.659}, "Zn2": {"Vzz_1e21_V_per_m2": -1.38, "asymmetry": 0.05, "isotope": "67Zn", "quadrupole_coupling_size_MHz": 4.08, "highest_NQR_line_MHz": 1.22}}}, "structure": {"cell": {"a": 4.331, "c": 10.374}, "sites": [["Sr", "2g", 0, 0.5, 0.2661], ["Mg", "1a", 0, 0, 0], ["Cu", "1c", 0.5, 0.5, 0.5], ["Cu", "1d", 0, 0, 0.5], ["Cu", "2g", 0, 0.5, 0.856], ["Zn", "1b", 0.5, 0.5, 0], ["Zn", "2g", 0, 0.5, 0.6138]], "relaxed_in": "r²SCAN", "starting_structure": "a calculated one from the Alexandria database"}, "ground_state": {"method": "r²SCAN", "program": "dft", "energy_above_hull_meV_per_atom": 77, "magnetic_order": "none"}, "notes_on_the_results": {"notes": ["By Löwdin's projections, Cu1's d orbitals hold 9.81 electrons, and dxy + dx²−y² − (dxz + dyz)/2 − dz² is 0.00, with z along the axis of Vzz; Cu2's d orbitals hold 9.81 electrons, and dxy + dx²−y² − (dxz + dyz)/2 − dz² is 0.00, with z along the axis of Vzz; Cu3's d orbitals hold 9.83 electrons, and dxy + dx²−y² − (dxz + dyz)/2 − dz² is 0.00, with z along the axis of Vzz. These counts move charge from anions to cations, so they compare only between sites with like neighbours, and to about 0.03 electron. A positive imbalance makes Vzz more positive, but uneven p orbitals, which aren't counted, often outweigh it.", "At Sr, Mg, Zn1 and Zn2, a coarser mesh of k-points may change the gradient by up to a quarter, or by 0.04 × 10²¹ V/m² where it is small."]}, "run_times": {"this_property": ["r²SCAN single point with electric field gradients (10 atoms, 2,000 k-points): 34 s on 16 vCPUs (AMD EPYC).", "r²SCAN single point with electric field gradients (10 atoms, 968 k-points): 67 s on 4 vCPUs (AMD EPYC).", "r²SCAN single point (10 atoms, 432 k-points): 53 s on 4 vCPUs (AMD EPYC).", "Together these used 17 vCPU-minutes."]}}